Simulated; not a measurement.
{"formula": "ZrSe2S", "space_group": "P2_1/m", "property": "lattice thermal conductivity", "of": {"temperature_K": 300}, "method": {"name": "the phonons' Boltzmann equation with three-phonon, four-phonon and isotope scattering, and wave-like tunnelling between branches, on forces from r²SCAN+rVV10", "program": "The DFT code, phono3py 4.13 and FourPhonon 1.3, with our own scripts for the force constants", "known_error": "In our test of r²SCAN+rVV10 near 300 K on 14 crystals of layers or chains, and none of molecules, it was typically a factor of 1.4 from the measured value, and mostly too high."}, "notes": ["Se and S are ordered here on sites with like surroundings, over which a real sample may mix them at random. The conductivity is the ordered model's. Scattering by disorder is left out, so the disordered alloy's may be several times lower, above all where it mixes unlike masses.", "The conductivity is a mean over directions, for the perfect lattice as it is at 0 K, whether or not that survives to this temperature.", "The force constants were fitted to the forces in 178 randomly displaced supercells, with Born charges found by perturbation theory with r²SCAN.", "Across weak bonds the value is the least sure: in three layered crystals, other random supercells moved it by 11 to 24%, and the ratio of the best direction to the worst by up to 37%.", "The strongest bonds set the cubic forces' share, which says little of a loosely held atom.", "The carriers' medians are weighted by the heat that each mode carries, and that of the free path needn't be the product of the other two. These medians follow whichever modes still carry the heat, so more scattering can raise them.", "The carriers' speed along a direction is only its part that way, and the figures that name no direction are of the mean.", "Branches are counted from the lowest at each wavevector.", "The phonons' mesh has 1,309 wavevectors, and a listed mode's share of the heat is that of all its equivalent wavevectors together. The modes nearest Γ also stand for the longer waves that the mesh misses, so their shares, and those of the lowest frequencies, depend on the mesh. The four-phonon rates are sampled at random, so the lifetime and share of a mode that is scattered mostly that way can be far off.", "Tunnelling between branches is in the conductivity, and is left out of the shares of the heat and of the medians.", "An element's sites are numbered in the order in which the structure lists them.", "Wavevectors q are in the reciprocal axes of the conventional cell."], "caution": "The crystal's structure or ground state is in some doubt; see the notes after the results.", "values": {"conductivity_W_per_m_K": 3.0, "conductivity_by_axis_W_per_m_K": {"a": 3.1, "b": 5.2, "c": 0.69}, "principal_conductivities_W_per_m_K": [0.66, 3.1, 5.2], "isotopically_pure_conductivity_W_per_m_K": 3.1, "conductivity_in_100_nm_grains_W_per_m_K": 2.5, "conductivity_by_axis_within_one_100_nm_grain_W_per_m_K": {"a": 2.7, "b": 4.3, "c": 0.43}, "frequency_below_which_heat_is_carried_in_100_nm_grains_cm-1": {"50%": 66, "90%": 165}, "percent_of_heat_by_the_lowest_three_branches_in_100_nm_grains": 56, "lattice_thermal_diffusivity_mm2_per_s": 1.8, "isochoric_heat_capacity_MJ_per_m3_K": 1.69, "heat_carriers": {"median_free_path_nm": 13, "median_speed_km_per_s": 2.2, "median_lifetime_ps": 5.5, "percent_of_heat_capacity_that_carries_half_the_heat": 3.1}, "heat_carriers_along_the_best_direction": {"median_speed_km_per_s": 2.1, "median_lifetime_ps": 5.6, "percent_of_heat_capacity_that_carries_half_the_heat": 2.1}, "heat_carriers_along_the_worst_direction": {"median_speed_km_per_s": 1.7, "median_lifetime_ps": 31, "percent_of_heat_capacity_that_carries_half_the_heat": 0.07}, "frequency_below_which_heat_is_carried_cm-1": {"50%": 60, "90%": 116}, "percent_of_heat_by_frequency_cm-1": {"0 to 50": 41, "50 to 100": 45, "100 to 150": 6, "150 to 200": 1, "200 to 250": 2, "250 to 300": 4, "over 300": 1}, "percent_of_heat_by_branch": {"1": 20, "2": 22, "3": 20, "4": 5, "5": 4, "6": 8, "7 to 24": 19}, "modes_that_carry_the_most_heat": [{"branch": 3, "at": "q = (0, 1/17, 0)", "equivalent_wavevectors": 2, "frequency_cm-1": 28, "speed_km_per_s": 5.2, "lifetime_ps": 37, "percent_of_heat": 2.3}, {"branch": 3, "at": "q = (0, 1/17, 1/7)", "equivalent_wavevectors": 4, "frequency_cm-1": 30, "speed_km_per_s": 4.8, "lifetime_ps": 24, "percent_of_heat": 2.1}, {"branch": 3, "at": "q = (0, 0, 1/7)", "equivalent_wavevectors": 2, "frequency_cm-1": 16, "speed_km_per_s": 3.0, "lifetime_ps": 61, "percent_of_heat": 1.2}, {"branch": 2, "at": "q = (0, 1/17, 1/7)", "equivalent_wavevectors": 4, "frequency_cm-1": 17, "speed_km_per_s": 2.4, "lifetime_ps": 42, "percent_of_heat": 0.9}, {"branch": 3, "at": "q = (1/11, 0, 0)", "equivalent_wavevectors": 2, "frequency_cm-1": 28, "speed_km_per_s": 4.7, "lifetime_ps": 15, "percent_of_heat": 0.8}, {"branch": 3, "at": "q = (1/11, 0, −1/7)", "equivalent_wavevectors": 2, "frequency_cm-1": 28, "speed_km_per_s": 4.5, "lifetime_ps": 16, "percent_of_heat": 0.7}, {"branch": 2, "at": "q = (0, 0, 1/7)", "equivalent_wavevectors": 2, "frequency_cm-1": 10, "speed_km_per_s": 1.8, "lifetime_ps": 97, "percent_of_heat": 0.7}, {"branch": 1, "at": "q = (1/11, 0, 0)", "equivalent_wavevectors": 2, "frequency_cm-1": 10, "speed_km_per_s": 2.1, "lifetime_ps": 55, "percent_of_heat": 0.6}], "heat_capacity_weighted_anharmonic_linewidth_percent_of_frequency": 3.3, "cubic_forces_at_classical_thermal_displacements_percent_of_harmonic": 18, "four_phonon_percent_of_heat_carrying_phonons_scattering": 20, "tunnelling_percent_of_conductivity": 4}, "structure": {"cell": {"a": 5.288, "b": 3.709, "c": 9.36, "beta": 97.61}, "sites": [["Zr", "2e", 0.2167, 0.25, 0.3536], ["Se", "2e", 0.0512, 0.25, 0.8226], ["Se", "2e", 0.6108, 0.25, 0.8305], ["S", "2e", 0.7375, 0.25, 0.4497]], "relaxed_in": "r²SCAN+rVV10", "starting_structure": "a calculated one from the Open Quantum Materials Database"}, "ground_state": {"method": "r²SCAN+rVV10", "program": "dft", "energy_above_hull_meV_per_atom": 0, "magnetic_order": "none"}, "notes_on_the_results": {"notes": ["The direction of the lowest principal value lies 2° from the normal to a and b.", "The conductivity would be 35% higher without four-phonon scattering, and 5% lower in the relaxation-time approximation.", "Our own correction for the longest sound waves, which phono3py's mesh samples poorly, gives 6% of the conductivity.", "The grains' walls are taken to scatter every phonon. The conductivity in grains includes 0.13 W/(m K) of tunnelling, which was calculated again with the walls' scattering added to the modes' widths. The values by axis within one grain include tunnelling.", "Tunnelling isn't calculated again for the mean values without four-phonon scattering and with one isotope of each element, but is held at 0.13 W/(m K).", "By the fitted force constants, the lowest optical mode at Γ is 44 cm⁻¹, with 99% of its kinetic energy on Se (53% on Se2 and 46% on Se1); and the lowest mode of the waves that double the cell, at q = (0, 0, 1/2), is 15 cm⁻¹, moving the atoms mostly along a, with 54% of its kinetic energy on Se (27% on Se1 and 27% on Se2), 34% on Zr and 12% on S. Under 40 cm⁻¹ the fit can be off by tens of cm⁻¹, and can hide a weak instability. A mode can be low because its atoms are heavy, so these shares needn't show which atom is held most loosely.", "A separate calculation of its harmonic spectrum, by frozen waves, found no imaginary mode at its own wavevectors.", "The remaining notes are on the crystal's structure and ground state.", "At its size, the gap in r²SCAN+rVV10 is typically 20 to 40% too narrow, by our tests, and can be under half the real one."]}, "run_times": {"this_property": ["Drawing of randomly displaced supercells: 2 s on 4 vCPUs (AMD EPYC).", "r²SCAN+rVV10 single point, 138 runs: from 7 s (32 atoms, 2×2×2 k-mesh) to 21 s (40 atoms, 18 k-points) on 16 vCPUs (AMD EPYC), summing to 27 min.", "r²SCAN+rVV10 single point, 44 runs (24 atoms): from 15 s (10 k-points) to 24 s (12 k-points) on 4 vCPUs (AMD EPYC), summing to 14 min.", "r²SCAN DFPT permittivity and Born charges with their ground state (8 atoms, 126 k-points, 840-point k-mesh for the density and further k-points of its own for the field's response): 2.1 min on 16 vCPUs (AMD EPYC).", "phono3py and FourPhonon, phonon Boltzmann transport with three-phonon scattering and randomly sampled four-phonon processes, after a fit of force constants to given forces (8 atoms, 1,309 three-phonon q-points): 6.4 min on 16 vCPUs (AMD EPYC).", "Together these used 10 vCPU-hours."]}}